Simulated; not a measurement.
{"formula": "ScHfGa4", "space_group": "Immm", "property": "plasma frequency and Fermi velocity", "method": {"name": "r²SCAN", "program": "The DFT code and BoltzTraP2 26.3.1", "known_error": "In our tests on 28 metals, its plasma frequencies missed the measured ones by 13% in the median and were mostly too high, most of all in the magnets Fe and FeSn, at 1.7 and 2.6 times the measured."}, "notes": ["BoltzTraP2 interpolated the bands from 356 irreducible k-points. The sums over the Fermi surface are at 300 K, without spin–orbit coupling. The plasma frequency is Drude's, unscreened. All electrons are taken to have one mean free path λ, which isn't calculated. Correlations that make electrons heavier are left out."], "structure": {"cell": {"a": 4.257, "b": 6.544, "c": 7.388}, "sites": [["Sc", "2a", 0, 0, 0], ["Hf", "2d", 0.5, 0, 0.5], ["Ga", "8l", 0, 0.2535, 0.3337]], "relaxed_in": "r²SCAN", "starting_structure": "a calculated one from the Alexandria database"}, "values": {"plasma_frequency_eV": 4.63, "rms_fermi_velocity_1e5_m_per_s": 7.21, "resistivity_times_mean_free_path_1e-16_ohm_m2": 17.3, "lowest_plasma_frequency_eV": 3.37, "highest_plasma_frequency_eV": 6.41, "resistivity_times_mean_free_path_along_best_axis_1e-16_ohm_m2": 9.34, "resistivity_times_mean_free_path_along_worst_axis_1e-16_ohm_m2": 30.7}, "ground_state": {"method": "r²SCAN", "program": "dft", "energy_above_hull_meV_per_atom": 66, "magnetic_order": "none"}, "notes_on_the_results": {"notes": ["The plasma frequency is 6.41 eV along b, 3.44 along c and 3.37 along a, with a root mean square of 4.63. On their own k-mesh, these sums have 0.27 states per eV and atom at the Fermi level.", "The resistivity times λ is 9.34 × 10⁻¹⁶ Ω m² along b, 29.5 along c and 30.7 along a, with a harmonic mean of 17.3."]}, "run_times": {"this_property": ["r²SCAN single point with band energies (6 atoms, 500 k-points, bands at 136 k-points): 17 s on 4 vCPUs (AMD EPYC).", "r²SCAN single point with band energies, 2 runs (6 atoms, 500 k-points): 8 s (bands at 356 k-points) and 11 s (bands at 320 k-points) on 16 vCPUs (AMD EPYC).", "BoltzTraP2, band interpolation and Boltzmann transport, 2 runs (6 atoms, 4 bands): 9 s (356 irreducible k-points) and 10 s (136 irreducible k-points) on 4 vCPUs (AMD EPYC).", "Together these used 7.5 vCPU-minutes."]}}